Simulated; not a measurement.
{"formula": "CuNiSe2", "space_group": "Pc", "property": "magnetic ordering temperature, exchange couplings and magnons", "method": {"name": "r²SCAN linear response, with a classical Monte Carlo", "program": "The DFT code and UppASD 6.0.2"}, "notes": ["The spins are turned slightly, with all the electrons free to relax, and the energy is mapped on E = −Σ J e·e over pairs of unit vectors, so a positive J favours parallel spins.", "The model leaves out anisotropy, which can hold a collinear order against a small gain.", "The Curie–Weiss temperature is much rougher than an ordering temperature, and can have the wrong sign where couplings compete.", "A coupling's neighbours are the number of such pairs that an atom of its first site has, on average.", "The remaining notes are on the crystal's structure and ground state.", "Without a U, r²SCAN can turn an insulating sulfide or selenide with moments into a metal, as r²SCAN did GaV₄S₈ in our tests, though most such metals had no gap in HSE06 either.", "r²SCAN can give a metal moments that are too large, or that the real one lacks, and can choose the wrong order."], "caution": "Some of these results are doubtful; see the notes after them.", "values": {"curie_temperature_K": null, "mean_field_temperature_K": null, "curie_weiss_temperature_K": 58, "model_keeps_the_order": false, "magnon_bandwidth_meV": null, "mean_spins_with_what_they_induce_μB": {"Ni": 0.62}, "chief_couplings": [{"pair": "Ni–Ni", "distance_Å": 2.91, "neighbours": 2, "J_meV": 1.15}, {"pair": "Ni–Ni", "distance_Å": 4.06, "neighbours": 2, "J_meV": -3.24}, {"pair": "Ni–Ni", "distance_Å": 4.28, "neighbours": 2, "J_meV": 0.78}, {"pair": "Ni–Ni", "distance_Å": 5.62, "neighbours": 2, "J_meV": 1.59}, {"pair": "Ni–Ni", "distance_Å": 5.75, "neighbours": 2, "J_meV": 1.38}, {"pair": "Ni–Ni", "distance_Å": 6.0, "neighbours": 2, "J_meV": -1.06}, {"pair": "Ni–Ni", "distance_Å": 7.87, "neighbours": 2, "J_meV": 1.32}]}, "structure": {"cell": {"a": 4.058, "b": 5.995, "c": 5.753, "beta": 106.44}, "sites": [["Cu", "2a", 0, 0.0404, 0], ["Ni", "2a", 0.3463, 0.4614, 0.0995], ["Se", "2a", 0.4275, 0.1902, 0.8074], ["Se", "2a", 0.9203, 0.3341, 0.2987]], "relaxed_in": "r²SCAN", "starting_structure": "a calculated one from the Alexandria database"}, "ground_state": {"method": "r²SCAN", "program": "dft", "energy_above_hull_meV_per_atom": 80, "magnetic_order": "ferromagnetic", "kind_of_order_is_decided_in_this_method": false}, "notes_on_the_results": {"notes": ["In this calculation it is a metal.", "All of one atom's couplings add up to: Ni +15.1 meV. The model fades them out between 12 and 24 Å, and each sum is of the faded ones, though the chief couplings are given whole. Couplings that aren't listed change these sums markedly.", "Cooled in UppASD, the model ends in a spiral with a period of about 40 Å, 0.25 meV per spin below this order. That gain is 3.2% of the cooled state's energy. In that state the Ni–Ni pairs at 4.06 Å that are parallel in this order have a mean cosine of +0.81, and the Ni–Ni pairs at 11.20 Å that are parallel in this order have a mean cosine of −0.10.", "In a classical Monte Carlo (UppASD) the cooled state orders at 41 K, against 60 K in mean field. Since that state isn't the collinear order that was calculated, neither of its temperatures is given as a value. Couplings from small turns may not hold so far from the calculated order, so they suggest only that turning some spins would lower it. Moments this small change their size as they turn, which the model leaves out, so the temperatures may be wrong by a factor of two or more.", "The response is on a k-mesh of 700 points, with a smearing of 0.1 eV.", "A metal's distant couplings converge slowly. In our test on 142 metals of up to 16 atoms, by the force theorem, a k-mesh 1.5 times as fine, with the couplings faded out by 36 Å, changed the mean-field temperature by a median 1%. It changed those stiffnesses and magnon speeds that we would give as values by a median 3%, and one in ten by over 14%, and it reversed the order's stability against small turns in 9 of the metals.", "The remaining notes are on the crystal's structure and ground state.", "Another structure of this formula, one from Alexandria in space group P-1, lies 46 meV per atom below the crystal.", "The magnetic order is undecided, since the lowest states are too close to rank with confidence."]}, "run_times": {"this_property": ["r²SCAN single point (8 atoms, 120 k-points, spin-polarised, light settings): 41 s on 4 vCPUs (Intel Xeon).", "r²SCAN single point with exchange couplings (8 atoms, 700 k-points, spin-polarised): 7.5 min on 16 vCPUs (Intel Xeon).", "UppASD, classical Heisenberg Monte Carlo temperature scan with the model's ground state (2 spins and 852 couplings per cell, supercells of some thousands of spins): 17 min on 2 vCPUs (AMD EPYC).", "Together these used 2.6 vCPU-hours."]}}